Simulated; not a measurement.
{"formula": "SrMgCu2", "space_group": "Pmmn", "property": "electric field gradients and quadrupole couplings", "method": {"name": "r²SCAN", "program": "dft", "known_error": "In our tests on 74 crystals, 83 quadrupole couplings of various elements lay typically 10% from the measured ones, and within 25% four times in five, though small ones can be far off."}, "notes": ["The gradients are for atoms at rest. Vzz is the tensor's principal value of largest size. A coupling is the size of eQVzz/h, for the isotope's tabulated quadrupole moment Q (Stone, IAEA, INDC(NDS)-0833, 2021)."], "caution": "Some of these results are doubtful; see the notes after them.", "values": {"sites": {"Sr": {"Vzz_1e21_V_per_m2": -4.23, "asymmetry": 0.53, "isotope": "87Sr", "quadrupole_coupling_size_MHz": 31.2, "highest_NQR_line_MHz": 5.08}, "Mg": {"Vzz_1e21_V_per_m2": 2.09, "asymmetry": 0.3, "isotope": "25Mg", "quadrupole_coupling_size_MHz": 10.1, "highest_NQR_line_MHz": 2.97}, "Cu": {"Vzz_1e21_V_per_m2": 3.84, "asymmetry": 0.16, "Vzz_axis": "at 79° to its shortest bond (to Mg)", "isotope": "63Cu", "quadrupole_coupling_size_MHz": 20.4, "highest_NQR_line_MHz": 10.2}}}, "structure": {"origin_choice": 2, "cell": {"a": 4.47, "b": 7.016, "c": 5.854}, "sites": [["Sr", "2a", 0.25, 0.25, 0.1324], ["Mg", "2b", 0.25, 0.75, 0.36], ["Cu", "4e", 0.25, 0.0606, 0.6041]], "relaxed_in": "r²SCAN", "starting_structure": "a calculated one from the Alexandria database"}, "ground_state": {"method": "r²SCAN", "program": "dft", "energy_above_hull_meV_per_atom": 72, "magnetic_order": "none"}, "notes_on_the_results": {"notes": ["By Löwdin's projections, Cu's d orbitals hold 9.83 electrons, and dxy + dx²−y² − (dxz + dyz)/2 − dz² is −0.01, with z along the axis of Vzz. These counts move charge from anions to cations, so they compare only between sites with like neighbours, and to about 0.03 electron. A positive imbalance makes Vzz more positive, but uneven p orbitals, which aren't counted, often outweigh it.", "At Sr and Mg, a coarser mesh of k-points may change the gradient by up to a quarter, or by 0.04 × 10²¹ V/m² where it is small.", "The remaining notes are on the crystal's structure and ground state.", "Another structure of this formula, one from Alexandria in space group R-3m, lies 18 meV per atom below the crystal."]}, "run_times": {"this_property": ["r²SCAN single point with electric field gradients, 2 runs (8 atoms): 24 s (980 k-points) and 25 s (2,080 k-points) on 16 vCPUs (Intel Xeon).", "r²SCAN single point (8 atoms, 480 k-points): 24 s on 4 vCPUs (AMD EPYC).", "Together these used 15 vCPU-minutes."]}}